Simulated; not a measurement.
{"formula": "RbAu(IO3)4", "space_group": "C2", "property": "second-order optical susceptibility", "method": {"name": "r²SCAN perturbation theory to third order, for the electrons at low frequency with the ions held", "program": "The DFT code, with our own scripts for the figures over directions", "known_error": "In our tests on 17 crystals with gaps over 1.5 eV in r²SCAN, a main entry was typically 15% from the one measured with infrared light and at worst 3 times it, in NaNO₂, and small entries were far rougher."}, "notes": ["The response has local fields but no excitons, and keeps r²SCAN's own gap, which is about 2.7 eV on its k-mesh, though a mesh can miss the band edges.", "d is half of χ⁽²⁾, in Voigt's notation with x along a, y along b and z normal to both. Symmetry, and Kleinman's at low frequency, gives the entries that aren't listed, and all change sign in the inverted crystal.", "A powder's d is Kurtz and Perry's root mean square over orientations, which ignores phase matching. The largest d is a size, without its sign.", "Miller's ratio is the powder's d over the cube of the mean linear susceptibility.", "The values leave out spin–orbit coupling.", "The remaining notes are on the crystal's structure and ground state.", "In our tests on compounds of Rh, Ir, Pd, Pt or Au with oxygen or a halogen, the gap in r²SCAN was typically 30 to 50% narrower than HSE06's, which may itself be too wide."], "values": {"powder_d_pm_per_V": 8.09, "largest_d_with_pump_and_harmonic_polarised_alike_pm_per_V": 11.9, "light_polarised_for_that_d": "at θ = 53° from z and φ = 128° from x", "d_pm_per_V": {"d23": 7.68, "d16": 6.73, "d22": 4.56, "d14": -2.19}, "refractive_indices_for_light_polarised": {"along b": 1.803, "at θ = 78° from z and φ = 180° from x": 2.029, "at θ = 12° from z and φ = 0° from x": 2.108}, "miller_ratio_pm_per_V": 0.32}, "structure": {"cell": {"a": 13.637, "b": 5.549, "c": 8.395, "beta": 108.8}, "sites": [["Rb", "2a", 0, 0.0008, 0], ["Au", "2b", 0, 0.1697, 0.5], ["I", "4c", 0.1544, 0.4753, 0.3453], ["I", "4c", 0.1782, 0.4261, 0.833], ["O", "4c", 0.0297, 0.5481, 0.1996], ["O", "4c", 0.1007, 0.1513, 0.7307], ["O", "4c", 0.1185, 0.1665, 0.409], ["O", "4c", 0.15, 0.6371, 0.5292], ["O", "4c", 0.199, 0.3009, 0.04], ["O", "4c", 0.2025, 0.8355, 0.1973]], "relaxed_in": "r²SCAN", "starting_structure": "a measured one from the Crystallography Open Database"}, "ground_state": {"method": "r²SCAN", "program": "dft", "energy_above_hull_meV_per_atom": 0, "magnetic_order": "none"}, "run_times": {"this_property": ["r²SCAN DFPT Raman tensors and χ⁽²⁾ with their ground state (18 atoms, 48 k-points, further k-points of its own for the field's response): 1.8 min on 16 vCPUs (AMD EPYC)."]}}